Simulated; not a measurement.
{"formula": "LiMn2SbO6", "space_group": "R3", "property": "effective masses", "method": {"name": "r²SCAN+U without spin–orbit coupling or phonons, as the bare bands' conductivity masses, averaged over each edge's carriers at 300 K", "program": "The DFT code and BoltzTraP2 26.3.1", "known_error": "We have no test on magnets, whose masses depend strongly on the functional and the U."}, "notes": ["A carrier's mass is the harmonic mean over directions.", "The distance to the next band is the least at one k-point, among the states within 0.1 eV of the edge.", "A density-of-states mass is that of one band with both spins which would hold as many carriers.", "The moments are held in their order, which a real crystal may have lost at 300 K. Another order, even of nearly the same energy, can halve or double a heavy mass.", "These masses can depend strongly on the U, and with the same U two codes differed by a quarter in one of our tests. Real carriers in such a crystal may hop as small polarons, which are left out.", "Coordinates of k are in the reciprocal axes of the conventional cell.", "The remaining notes are on the crystal's structure and ground state.", "In our tests on oxides, the gap in r²SCAN with a U missed measured ones by 0.5 eV on average, and was about as often too wide as too narrow.", "r²SCAN+U can choose the wrong magnetic order, or give one to a crystal that really has none."], "caution": "Some of these results are doubtful; see the notes after them.", "structure": {"cell": {"a": 5.101, "c": 14.406}, "sites": [["Li", "3a", 0, 0, 0], ["Mn", "3a", 0, 0, 0.2118], ["Mn", "3a", 0, 0, 0.728], ["Sb", "3a", 0, 0, 0.5271], ["O", "9b", 0.0165, 0.3101, 0.1282], ["O", "9b", 0.0442, 0.7033, 0.2805]], "relaxed_in": "r²SCAN+U (U = 1.7 eV on Mn)", "starting_structure": "a calculated one from the Alexandria database"}, "values": {"electron_mass_mₑ": 2.2, "electron_masses_by_direction_mₑ": {"in the ab plane": 2.5, "along c": 1.8}, "electron_density_of_states_mass_mₑ": 4.8, "effective_density_of_conduction_states_at_300_K_per_cm3": 2.7e+20, "conduction_bottom_at": "near k = (0.19, 0.26, 0.86)", "distance_to_the_next_conduction_band_of_its_spin_eV": 0.26, "distance_to_the_conduction_bottom_of_the_other_spin_eV": 1.01, "hole_mass_mₑ": 1.5, "hole_masses_by_direction_mₑ": {"in the ab plane": 1.5, "along c": 1.4}, "hole_density_of_states_mass_mₑ": 2.5, "effective_density_of_valence_states_at_300_K_per_cm3": 1e+20, "valence_top_at": "zone-boundary point k = (0.5, 0, 0.5)", "distance_to_the_next_valence_band_of_its_spin_eV": 0.26, "distance_to_the_valence_top_of_the_other_spin_eV": 1.9}, "ground_state": {"method": "r²SCAN+U", "program": "dft", "energy_above_hull_meV_per_atom": 42, "magnetic_order": "ferromagnetic"}, "notes_on_the_results": {"notes": ["The gap of these bands, 1.04 eV, is well under HSE06's, 1.89, but HSE06 can overstate the gaps of such compounds, so either may be the nearer."]}, "run_times": {"this_property": ["r²SCAN+U single point with band energies, 6 runs (10 atoms, 8×8×8 k-mesh, spin-polarised): from 6 s (bands at 1 k-point) to 32 s (bands at 320 k-points) on 16 vCPUs, summing to 1.8 min.", "BoltzTraP2, band interpolation and Boltzmann transport (10 atoms, 4 bands, 589 irreducible k-points): 8 s on 4 vCPUs (AMD EPYC).", "Together these used 30 vCPU-minutes."]}}